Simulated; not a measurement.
{"formula": "LiScCoSb", "space_group": "F-43m", "property": "relaxed structure and formation energy", "method": {"name": "r²SCAN", "program": "dft", "known_error": "On compounds other than oxides and halides in our tests, it missed measured formation enthalpies by 0.06 eV per atom and volumes by 1.6% on average. Its competing phases and elements may have used any of our builds. Put on one zero, their energies agreed within 0.13 meV per atom in nine of ten, but about one magnetic run in fifty ended in another state."}, "notes": ["A learned potential took the relaxation's first steps, and DFT finished it. No distortion of lower symmetry was looked for, except any that an order of spins or orbitals brings, so the crystal may be unstable against one.", "The values with spin–orbit coupling rest on a further run, with no atom moved. All the others leave it out.", "The hull is built from a list of measured and predicted phases of these elements, in the same method. Most of those were relaxed by a learned potential and then loosely by DFT, which in a few left the potential's cell as it was.", "In our tests the cohesive energies of 22 transition metals missed by 0.4 eV per atom on average, and a compound carries its elements' errors in proportion.", "Our list of phases has no other structure of this formula, so none was compared.", "r²SCAN puts the magnetic metals Cr, Fe and Co too low in energy beside many of their compounds, so one that has been made can seem unstable, most of all where that element is among its competing phases. In our tests, the formation energies of CoSb, Co₂P, Zr₂Co, HfCo₂, FeGe, FeSi and Cr₃Si lay about 0.1 to 0.2 eV per atom above measured ones, but those of Pt's alloys with Cr or Fe (CrPt₃, FePt, FePt₃ and Fe₃Pt) lay about as far below."], "caution": "Some of these results are doubtful; see the notes after them.", "values": {"formation_energy_eV_per_atom": -0.545, "energy_above_hull_meV_per_atom": 145, "cohesive_energy_eV_per_atom": 3.76, "band_gap_eV": 1.11, "gap_is_direct": false, "least_direct_gap_eV": 1.38, "density_g_per_cm3": 6.44, "volume_Å3_per_atom": 15.0, "magnetic_order": "none", "formation_energy_with_spin_orbit_eV_per_atom": -0.543, "band_gap_with_spin_orbit_eV": 1.11, "least_direct_gap_with_spin_orbit_eV": 1.35, "dimensions_of_bonding": 3, "is_polar": false, "nearest_neighbours_Å": {"Li–Sb": 2.69, "Sc–Co": 2.69}, "neighbours": {"Li": "4 Sb at 2.69 Å, 4 Sc at 2.69 Å and 6 Co at 3.11 Å", "Sc": "4 Co at 2.69 Å, 4 Li at 2.69 Å and 6 Sb at 3.11 Å", "Co": "4 Sc at 2.69 Å, 4 Sb at 2.69 Å and 6 Li at 3.11 Å", "Sb": "4 Li at 2.69 Å, 4 Co at 2.69 Å and 6 Sc at 3.11 Å"}, "lowest_mixture_of_other_formulas": [{"formula": "Li3Sb", "space_group": "P6_3/mmc", "share_of_atoms": 0.333, "formation_energy_eV_per_atom": -0.742, "structure_is_from": "the Materials Project"}, {"formula": "ScSb", "space_group": "Fm-3m", "share_of_atoms": 0.333, "formation_energy_eV_per_atom": -1.121, "structure_is_from": "the Materials Project"}, {"formula": "ScCo2", "space_group": "Fd-3m", "share_of_atoms": 0.25, "formation_energy_eV_per_atom": -0.275, "structure_is_from": "the Materials Project"}, {"formula": "Co", "share_of_atoms": 0.083}], "energy_above_that_mixture_meV_per_atom": 145}, "structure": {"cell": {"a": 6.214}, "sites": [["Li", "4a", 0, 0, 0], ["Sc", "4c", 0.25, 0.25, 0.25], ["Co", "4b", 0.5, 0.5, 0.5], ["Sb", "4d", 0.75, 0.75, 0.75]], "relaxed_in": "r²SCAN", "before_relaxation": {"source": "a calculated one from the Open Quantum Materials Database", "space_group": "F-43m", "cell": {"a": 6.235}, "sites": [["Li", "4a", 0, 0, 0], ["Sc", "4c", 0.25, 0.25, 0.25], ["Co", "4b", 0.5, 0.5, 0.5], ["Sb", "4d", 0.75, 0.75, 0.75]]}}, "notes_on_the_results": {"notes": ["The formation energy is relative to bcc Li, hcp Sc (ferromagnetic in r²SCAN, unlike the real metal; the moments lower that metal by about 40 meV per Sc atom), ferromagnetic fcc Co (lower in r²SCAN than its usual form) and rhombohedral Sb.", "No moments survive from a start with parallel spins.", "The band gap is indirect, from a point near k = (0.26, 0.26, 0) to a point near k = (0.36, 0, 0). At their nearest, the two edges' k-points lie 0.28 Å⁻¹ apart. The least direct gap lies at a point near k = (0.25, 0.25, 0). Here k is in the reciprocal axes of the conventional cell.", "Without spin–orbit coupling, a narrow gap in r²SCAN of a compound of Sb, Te, Hg or Tl can be too wide as well as too narrow."]}, "run_times": {"relaxation_and_ground_state": ["The learned potential PET-OMat, first guess at the structure, which DFT may not use (4 atoms): 7 s on 4 vCPUs (Intel Xeon).", "r²SCAN single point, 3 runs (4 atoms): from 3 s (9×9×9 k-mesh) to 6 s (5×5×5 k-mesh) on 4 vCPUs, summing to 15 s.", "r²SCAN relaxation (4 atoms, 5×5×5 k-mesh, 5 steps): 4 s on 4 vCPUs (AMD EPYC).", "r²SCAN single point with band energies, 3 runs (4 atoms, 6×6×6 k-mesh): from 4 s to 7 s (both of those: bands at 23 k-points) on 4 vCPUs, summing to 18 s.", "r²SCAN+SOC single point with band energies (4 atoms, 5×5×5 k-mesh, bands at 9 k-points): 10 s on 4 vCPUs (Intel Xeon).", "Together these used 3.6 vCPU-minutes."]}}